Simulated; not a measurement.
{"material": "β-Al₁.₅Ga₀.₅O₃/β-Al₁.₂₅Ga₀.₇₅O₃ on β-Al₁.₅Ga₀.₅O₃(001)", "family": "junctions of β-Ga₂O₃'s alloys", "design": {"substrate": "beta-Al1.5Ga0.5O3", "face": "001", "first": "beta-Al1.5Ga0.5O3", "second": "beta-Al1.25Ga0.75O3"}, "junction": "β-Al₁.₅Ga₀.₅O₃/β-Al₁.₂₅Ga₀.₇₅O₃ on β-Al₁.₅Ga₀.₅O₃(001)", "structure": "β-gallia", "substrate": "β-Al₁.₅Ga₀.₅O₃", "face": "(001)", "method": {"program": "dft", "version": "0.2.0 for most permittivities and relaxations of superlattices", "settings": "PAW at 520 eV. Each layer is relaxed in r²SCAN as a strained bulk crystal. Its band edges are those of a dielectric-dependent hybrid, which is PBE0 with its share of exact exchange set once to the inverse of the layer's electronic permittivity in r²SCAN. r²SCAN adds the shifts from a finer k-mesh and from spin–orbit coupling. The potentials at the atoms of an r²SCAN superlattice line up the two layers, whose middles are held while the interfaces relax, and the barriers are the mean of its two interfaces'."}, "check_against_measurements": {"summary": "The barrier for electrons was compared with 10 measured junctions of β-(Al,Ga)₂O₃ on β-Ga₂O₃ (Bhuiyan et al., 2020, 2021 and 2023; Wakabayashi et al., 2018), each a valence offset from photoemission plus measured gaps, with up to 52% Al, which was rounded to eighths. Its mean error was 0.07 eV in a value and 0.12 eV in a change between two junctions, but nine of the ten come from one laboratory and are uncertain by 0.15 to 0.2 eV, and four are on (100), which isn't offered here since its calculated value depends by up to 0.2 eV on where the alloy's cell is cut. The barrier for holes, on which the type of alignment rests, failed its check, and the face's effect, alloys with In or more Al, other substrates and the gaps are unchecked.", "properties": {"barrier for electrons": {"bar": "met", "least_change_taken_as_resolved": "0.2 eV"}}, "failed": {"barrier for holes": "an error in a change of 0.133 eV, against a bar of 0.06 and 0.125 for predicting no change"}}, "warnings": "An alloy is one small ordered cell, the interfaces are undoped, and the atoms don't vibrate. Whether a layer could be grown, or would relax its strain, separate or take another structure, is untested.", "definitions": "The barrier for electrons is the second layer's conduction edge less the first's, and that for holes is the first's valence edge less the second's. Of the four methods, the last is the result, and the only one that the check against measurements speaks of. The substrate only sets the lattice in the plane. Strain is positive under tension, against a lattice that in an alloy is interpolated linearly between calculated ones.", "barriers_from_the_first_layer_into_the_second_eV": {"r²SCAN": {"electrons": -0.176, "holes": -0.022}, "HSE06": {"electrons": -0.161, "holes": -0.028}, "dielectric-dependent hybrid": {"electrons": -0.195, "holes": -0.092}, "that hybrid with spin–orbit coupling": {"electrons": -0.195, "holes": -0.092}}, "calculated_alignment": "between straddling and staggered, as one barrier is under 0.1 eV", "layers": [{"material": "β-Al₁.₅Ga₀.₅O₃", "is_an_ordered_model_of_an_alloy": true, "strains_along_the_cell_vectors_in_the_plane_percent": [0.0, 0.0], "principal_strains_in_the_plane_percent": [0.0, 0.0], "strain_along_the_growth_percent": -0.12, "mean_bonds_A": {"Al–O": 1.928, "Al–O in tetrahedra": 1.771, "Ga–O in tetrahedra": 1.837}, "electronic_permittivity_r2scan": 3.16, "share_of_exact_exchange": 0.317, "orbitals_of_the_edges_r2scan": {"valence": {"O 2p": 0.98, "Al 3p": 0.01}, "conduction": {"O 2s": 0.3, "O 2p": 0.085, "Al 3s": 0.257, "Al 3p": 0.016, "Ga 4s": 0.339}}, "gap_eV": {"r²SCAN": 4.451, "HSE06": 5.584, "dielectric-dependent hybrid": 7.041, "that hybrid with spin–orbit coupling": 7.041}, "structure_before_relaxing_A": {"symbols": ["O", "O", "O", "O", "O", "O", "O", "O", "O", "O", "O", "O", "Al", "Al", "Al", "Al", "Al", "Ga", "Al", "Ga"], "cell": [[11.919, 0.0, 0.0], [0.0, 2.942, 0.0], [-1.369916, 0.0, 5.498929]], "positions": [[1.815944, 0.0, 0.604882], [7.775444, 1.471, 0.604882], [5.559756, 0.0, 1.413225], [11.519256, 1.471, 1.413225], [9.25836, 0.0, 2.403032], [3.29886, 1.471, 2.403032], [1.290724, 0.0, 3.095897], [7.250224, 1.471, 3.095897], [4.989329, 0.0, 4.085704], [-0.970171, 1.471, 4.085704], [8.73314, 0.0, 4.894047], [2.77364, 1.471, 4.894047], [7.436386, 0.0, 1.726664], [1.476886, 1.471, 1.726664], [3.112698, 0.0, 3.772265], [9.072198, 1.471, 3.772265], [10.565457, 0.0, 1.12728], [4.605957, 1.471, 1.12728], [-0.016373, 0.0, 4.371649], [5.943127, 1.471, 4.371649]]}, "structure_after_relaxing_A": {"symbols": ["O", "O", "O", "O", "O", "O", "O", "O", "O", "O", "O", "O", "Al", "Al", "Al", "Al", "Al", "Ga", "Al", "Ga"], "cell": [[11.919, 0.0, 0.0], [0.0, 2.942, 0.0], [-1.387633, 0.0, 5.492395]], "positions": [[1.727608, -0.0, 0.600031], [7.792069, 1.471, 0.639544], [5.633842, 0.0, 1.432929], [11.488919, 1.471, 1.406764], [9.287305, 0.0, 2.391076], [3.22458, 1.471, 2.393696], [1.244062, -0.0, 3.101319], [7.306787, 1.471, 3.098699], [4.897525, -0.0, 4.059466], [-0.957552, 1.471, 4.085631], [8.803759, 0.0, 4.892364], [2.739298, 1.471, 4.852851], [7.465743, 0.0, 1.759684], [1.407232, 1.471, 1.727306], [3.065624, -0.0, 3.732711], [9.124135, 1.471, 3.765089], [10.564383, -0.0, 1.12047], [4.591898, 1.471, 1.123954], [-0.033016, 0.0, 4.371924], [5.939469, 1.471, 4.368441]]}}, {"material": "β-Al₁.₂₅Ga₀.₇₅O₃", "is_an_ordered_model_of_an_alloy": true, "strains_along_the_cell_vectors_in_the_plane_percent": [-0.47, -0.54], "principal_strains_in_the_plane_percent": [-0.54, -0.47], "strain_along_the_growth_percent": 0.17, "mean_bonds_A": {"Al–O": 1.925, "Al–O in tetrahedra": 1.78, "Ga–O in tetrahedra": 1.834}, "electronic_permittivity_r2scan": 3.24, "share_of_exact_exchange": 0.308, "orbitals_of_the_edges_r2scan": {"valence": {"O 2p": 0.981, "Al 3p": 0.006, "Ga 4p": 0.005}, "conduction": {"O 2s": 0.308, "O 2p": 0.067, "Al 3s": 0.229, "Al 3p": 0.005, "Ga 4s": 0.38, "Ga 4p": 0.011}}, "gap_eV": {"r²SCAN": 4.254, "HSE06": 5.395, "dielectric-dependent hybrid": 6.755, "that hybrid with spin–orbit coupling": 6.755}, "structure_before_relaxing_A": {"symbols": ["O", "O", "O", "O", "O", "O", "O", "O", "O", "O", "O", "O", "Al", "Al", "Al", "Al", "Al", "Ga", "Ga", "Ga"], "cell": [[11.919, 0.0, 0.0], [0.0, 2.942, 0.0], [-1.376754, 0.0, 5.538742]], "positions": [[1.815192, 0.0, 0.609262], [7.774692, 1.471, 0.609262], [5.557998, 0.0, 1.423457], [11.517498, 1.471, 1.423457], [9.255371, 0.0, 2.42043], [3.295871, 1.471, 2.42043], [1.286874, 0.0, 3.118312], [7.246374, 1.471, 3.118312], [4.984248, 0.0, 4.115285], [-0.975252, 1.471, 4.115285], [8.727054, 0.0, 4.92948], [2.767554, 1.471, 4.92948], [7.434239, 0.0, 1.739165], [1.474739, 1.471, 1.739165], [3.108007, 0.0, 3.799577], [9.067507, 1.471, 3.799577], [10.564055, 0.0, 1.135442], [4.604555, 1.471, 1.135442], [-0.02181, 0.0, 4.4033], [5.93769, 1.471, 4.4033]]}, "structure_after_relaxing_A": {"symbols": ["O", "O", "O", "O", "O", "O", "O", "O", "O", "O", "O", "O", "Al", "Al", "Al", "Al", "Al", "Ga", "Ga", "Ga"], "cell": [[11.919, 0.0, 0.0], [0.0, 2.942, 0.0], [-1.398751, 0.0, 5.531333]], "positions": [[1.779194, -0.0, 0.658631], [7.780664, 1.471, 0.646116], [5.62371, 0.0, 1.433665], [11.493902, 1.471, 1.407056], [9.264861, 0.0, 2.400719], [3.247961, 1.471, 2.423931], [1.280573, 0.0, 3.09044], [7.28469, 1.471, 3.111646], [4.905558, -0.0, 4.095546], [-1.036845, 1.471, 4.093407], [8.7568, 0.0, 4.931587], [2.73362, 1.471, 4.878852], [7.452383, -0.0, 1.76316], [1.418449, 1.471, 1.760454], [3.088873, 0.0, 3.756462], [9.073523, 1.471, 3.789304], [10.549526, -0.0, 1.127083], [4.58339, 1.471, 1.120498], [-0.020456, 0.0, 4.417113], [5.942114, 1.471, 4.407662]]}}], "superlattice": {"thicknesses_A": {"β-Al₁.₂₅Ga₀.₇₅O₃": 13.8, "β-Al₁.₅Ga₀.₅O₃": 13.7}, "atoms_held": [1, 4, 7, 10, 13, 16, 19, 21, 23, 25, 26, 28, 31, 34, 37, 39, 41, 44, 46, 48, 51, 53, 54, 56, 58, 60, 63, 66, 69, 72, 75, 78, 80, 82, 85, 88, 91, 93, 95, 98], "structure_before_relaxing_A": {"symbols": ["O", "O", "O", "O", "O", "O", "O", "O", "O", "O", "O", "O", "O", "O", "O", "O", "O", "O", "O", "O", "O", "O", "O", "O", "O", "O", "O", "O", "O", "O", "Al", "Al", "Al", "Al", "Al", "Al", "Al", "Al", "Al", "Al", "Al", "Al", "Al", "Ga", "Ga", "Ga", "Ga", "Ga", "Ga", "Ga", "O", "O", "O", "O", "O", "O", "O", "O", "O", "O", "O", "O", "O", "O", "O", "O", "O", "O", "O", "O", "O", "O", "O", "O", "O", "O", "O", "O", "O", "O", "Al", "Al", "Al", "Al", "Al", "Al", "Al", "Al", "Al", "Al", "Al", "Al", "Ga", "Ga", "Al", "Al", "Al", "Ga", "Ga", "Ga"], "cell": [[11.919, 0.0, 0.0], [0.0, 2.942, 0.0], [4.95304, 0.0, 27.55932]], "positions": [[1.779194, 0.0, 0.658631], [12.299443, 0.0, 6.189964], [10.900692, 0.0, 11.721297], [7.780664, 1.471, 0.646116], [6.381913, 1.471, 6.177449], [4.983162, 1.471, 11.708782], [5.62371, 0.0, 1.433665], [4.224959, 0.0, 6.964998], [2.826208, 0.0, 12.496331], [11.493902, 1.471, 1.407056], [10.095151, 1.471, 6.938389], [8.6964, 1.471, 12.469722], [9.264861, 0.0, 2.400719], [7.86611, 0.0, 7.932052], [6.467359, 0.0, 13.463385], [3.247961, 1.471, 2.423931], [1.84921, 1.471, 7.955264], [12.369459, 1.471, 13.486597], [1.280573, 0.0, 3.09044], [11.800822, 0.0, 8.621773], [7.28469, 1.471, 3.111646], [5.885939, 1.471, 8.642979], [4.905558, 0.0, 4.095546], [3.506807, 0.0, 9.626879], [10.882155, 1.471, 4.093407], [9.483404, 1.471, 9.62474], [8.7568, 0.0, 4.931587], [7.358049, 0.0, 10.46292], [2.73362, 1.471, 4.878852], [13.253869, 1.471, 10.410185], [7.452383, 0.0, 1.76316], [6.053632, 0.0, 7.294493], [4.654881, 0.0, 12.825826], [1.418449, 1.471, 1.760454], [11.938698, 1.471, 7.291787], [10.539947, 1.471, 12.82312], [3.088873, 0.0, 3.756462], [1.690122, 0.0, 9.287795], [9.073523, 1.471, 3.789304], [7.674772, 1.471, 9.320637], [10.549526, 0.0, 1.127083], [9.150775, 0.0, 6.658416], [7.752024, 0.0, 12.189749], [4.58339, 1.471, 1.120498], [3.184639, 1.471, 6.651831], [13.704888, 1.471, 12.183164], [11.898544, 0.0, 4.417113], [10.499793, 0.0, 9.948446], [5.942114, 1.471, 4.407662], [4.543363, 1.471, 9.938995], [9.455914, 0.0, 17.174561], [8.068281, 0.0, 22.666956], [3.601375, 1.471, 17.214074], [14.132742, 1.471, 22.706469], [13.362148, 0.0, 18.007459], [11.974515, 0.0, 23.499854], [7.298225, 1.471, 17.981294], [5.910592, 1.471, 23.473689], [5.096611, 0.0, 18.965606], [15.627978, 0.0, 24.458001], [10.952886, 1.471, 18.968226], [9.565253, 1.471, 24.460621], [10.360001, 0.0, 14.183454], [8.972368, 0.0, 19.675849], [7.584735, 0.0, 25.168244], [4.503726, 1.471, 14.180834], [15.035093, 1.471, 19.673229], [13.64746, 1.471, 25.165624], [14.013464, 0.0, 15.141601], [12.625831, 0.0, 20.633996], [11.238198, 0.0, 26.126391], [8.158387, 1.471, 15.167766], [6.770754, 1.471, 20.660161], [5.383121, 1.471, 26.152556], [6.000698, 0.0, 15.974499], [4.613065, 0.0, 21.466894], [15.144432, 0.0, 26.959289], [11.855237, 1.471, 15.934986], [10.467604, 1.471, 21.427381], [9.079971, 1.471, 26.919776], [15.194049, 0.0, 18.334214], [13.806416, 0.0, 23.826609], [9.135538, 1.471, 18.301836], [7.747905, 1.471, 23.794231], [12.181563, 0.0, 14.814846], [10.79393, 0.0, 20.307241], [9.406297, 0.0, 25.799636], [6.321074, 1.471, 14.847224], [4.933441, 1.471, 20.339619], [15.464808, 1.471, 25.832014], [6.373689, 0.0, 17.695], [4.986056, 0.0, 23.187395], [12.320204, 1.471, 17.698484], [10.932571, 1.471, 23.190879], [9.082923, 0.0, 15.454059], [7.69529, 0.0, 20.946454], [6.307657, 0.0, 26.438849], [3.136408, 1.471, 15.450576], [13.667775, 1.471, 20.942971], [12.280142, 1.471, 26.435366]]}, "structure_after_relaxing_A": {"symbols": ["O", "O", "O", "O", "O", "O", "O", "O", "O", "O", "O", "O", "O", "O", "O", "O", "O", "O", "O", "O", "O", "O", "O", "O", "O", "O", "O", "O", "O", "O", "Al", "Al", "Al", "Al", "Al", "Al", "Al", "Al", "Al", "Al", "Al", "Al", "Al", "Ga", "Ga", "Ga", "Ga", "Ga", "Ga", "Ga", "O", "O", "O", "O", "O", "O", "O", "O", "O", "O", "O", "O", "O", "O", "O", "O", "O", "O", "O", "O", "O", "O", "O", "O", "O", "O", "O", "O", "O", "O", "Al", "Al", "Al", "Al", "Al", "Al", "Al", "Al", "Al", "Al", "Al", "Al", "Ga", "Ga", "Al", "Al", "Al", "Ga", "Ga", "Ga"], "cell": [[11.919, 0.0, 0.0], [0.0, 2.942, 0.0], [4.95304, 0.0, 27.55932]], "positions": [[1.735951, 0.0, 0.598346], [12.299443, 0.0, 6.189964], [10.885976, 0.0, 11.737064], [7.782523, 1.471, 0.648468], [6.381913, 1.471, 6.177449], [4.985728, 1.471, 11.707702], [5.631635, 0.0, 1.441249], [4.224959, 0.0, 6.964998], [2.821403, 0.0, 12.498436], [11.490869, 1.471, 1.431507], [10.095151, 1.471, 6.938389], [8.69161, 1.471, 12.461038], [9.26376, 0.0, 2.407261], [7.86611, 0.0, 7.932052], [6.487283, 0.0, 13.457513], [3.239909, 1.471, 2.407268], [1.84921, 1.471, 7.955264], [12.350643, 1.471, 13.490149], [1.280411, 0.0, 3.080461], [11.800822, 0.0, 8.621773], [7.286359, 1.471, 3.115159], [5.885939, 1.471, 8.642979], [4.901714, 0.0, 4.091649], [3.506807, 0.0, 9.626879], [10.879369, 1.471, 4.102994], [9.483404, 1.471, 9.62474], [8.7568, 0.0, 4.931587], [7.3545, 0.0, 10.456787], [2.73362, 1.471, 4.878852], [13.250715, 1.471, 10.412883], [7.457594, 0.0, 1.767193], [6.053632, 0.0, 7.294493], [4.657053, 0.0, 12.825893], [1.418957, 1.471, 1.726329], [11.938698, 1.471, 7.291787], [10.523698, 1.471, 12.84354], [3.078501, 0.0, 3.75114], [1.690122, 0.0, 9.287795], [9.073432, 1.471, 3.793628], [7.674772, 1.471, 9.320637], [10.558859, 0.0, 1.149117], [9.150775, 0.0, 6.658416], [7.756623, 0.0, 12.17485], [4.594039, 1.471, 1.129105], [3.184639, 1.471, 6.651831], [13.695091, 1.471, 12.187909], [11.898544, 0.0, 4.417113], [10.501821, 0.0, 9.956205], [5.942114, 1.471, 4.407662], [4.543495, 1.471, 9.93732], [9.45384, 0.0, 17.174334], [8.068281, 0.0, 22.666956], [3.60581, 1.471, 17.213919], [14.132742, 1.471, 22.706469], [13.362148, 0.0, 18.007459], [11.975501, 0.0, 23.500168], [7.298225, 1.471, 17.981294], [5.910984, 1.471, 23.473631], [5.096611, 0.0, 18.965606], [15.62922, 0.0, 24.464391], [10.952886, 1.471, 18.968226], [9.565917, 1.471, 24.461781], [10.359526, 0.0, 14.195368], [8.972368, 0.0, 19.675849], [7.585172, 0.0, 25.168964], [4.505142, 1.471, 14.167514], [15.035093, 1.471, 19.673229], [13.649002, 1.471, 25.172307], [14.025887, 0.0, 15.143303], [12.625831, 0.0, 20.633996], [11.239266, 0.0, 26.128726], [8.158687, 1.471, 15.157883], [6.770754, 1.471, 20.660161], [5.383747, 1.471, 26.157562], [6.003566, 0.0, 15.965849], [4.613065, 0.0, 21.466894], [15.148334, 0.0, 26.978413], [11.862799, 1.471, 15.938658], [10.467604, 1.471, 21.427381], [9.082298, 1.471, 26.923099], [15.194049, 0.0, 18.334214], [13.808956, 0.0, 23.830936], [9.135538, 1.471, 18.301836], [7.748687, 1.471, 23.795729], [12.196954, 0.0, 14.821871], [10.79393, 0.0, 20.307241], [9.407232, 0.0, 25.802959], [6.32163, 1.471, 14.832817], [4.933441, 1.471, 20.339619], [15.464599, 1.471, 25.846413], [6.371799, 0.0, 17.691297], [4.986056, 0.0, 23.187395], [12.321499, 1.471, 17.702419], [10.932571, 1.471, 23.190879], [9.076587, 0.0, 15.458], [7.69529, 0.0, 20.946454], [6.308411, 0.0, 26.440006], [3.147416, 1.471, 15.448674], [13.667775, 1.471, 20.942971], [12.279816, 1.471, 26.441907]]}}, "run_times": ["r²SCAN relaxation of a strained layer in the DFT code, 2 runs (20 atoms): 24 to 28 s each on 16 vCPUs (AMD EPYC, Intel Xeon).", "r²SCAN bands and permittivity of a strained layer in the DFT code, 2 runs (20 atoms): 62 to 117 s each on 16 vCPUs (AMD EPYC).", "r²SCAN, HSE06, dielectric-dependent hybrid and spin–orbit levels of a strained layer in the DFT code, 2 runs (20 atoms): 55 to 73 s each on 16 vCPUs (AMD EPYC).", "r²SCAN relaxation of the superlattice (100 atoms): 71 s on 16 vCPUs (Intel Xeon)."]}